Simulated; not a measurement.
{"material": "amorphous SiO₂/largely crystalline HfO₂ with an oxide layer of 75% Y and 25% Rb", "family": "dipole layers between amorphous silica and largely crystalline hafnia", "design": {"dopant": "Y", "codopant": "Rb", "share": 25}, "added_cations_1e14_per_cm2": {"Rb": 1.81, "Y": 5.44}, "method": "Learned potentials made this structure. NEP89 quenched the two films, and PET-MAD relaxed them, and then, with every mass set to 25 u, melted the middle of the stack at 5000 K, held it at 3200 K for 4.5 ps, cooled it to 1400 K in 9 ps and then to 100 K, and relaxed it. r²SCAN at 500 eV (PAW, Γ point, dipole correction) then relaxed it for up to 12 steps, towards 0.12 eV/Å. Atoms tagged 0 stayed where the potentials put them, and those tagged 2 moved as one body. The undoped stacks' and crystalline oxides' values were calculated beforehand in the DFT code, with the same PAW files. A threshold shift is the vacuum step of a blank, which is the same stack with a layer of HfO₂, less this stack's.", "check_against_measurements": "This method missed its check: for six elements, differences between mean shifts were 0.32 V off, where 0.25 was allowed and predicting no change gives 0.44. That supports a large change's direction, and not its size. The other quantities are unchecked. No measured shift was compared for Rb. Measured with Y alone, in other stacks: −0.14 V for 0.1 nm of its oxide, and −0.22 V for 0.7 nm (Zheng et al., IEEE Transactions on Electron Devices, 2022).", "limits": "There is no silicon channel, gate metal or fixed charge, and the layer was put at the interface by hand. The potentials have no explicit long-range electrostatics. PET-MAD's energies favour large dipoles more than r²SCAN's do, so it probably exaggerates differences between layers. The slab's free faces can set its gap. The melt's height is fixed by an assumed volume for each oxide, which the added thickness mostly repeats.", "note": "This is one small glass. Its step scatters from glass to glass by 0.6 to 1.2 V, depending on the layer, so only the mean of many is a prediction. A state's shares are as the DFT code divides it among the atoms, and another division would give other shares.", "zero_of_the_shifts": "The blank only adds HfO₂ to HfO₂, which should shift nothing, yet its vacuum step lies 0.26 ± 0.05 V from that of the stack with no layer, for an unknown cause. So the zero of these shifts is unsure by about that much, and those from the blank were mostly more negative than the measured ones.", "threshold_shift_of_all_cells_V": {"mean": -1.014, "standard_error": 0.09, "cells": 125, "mean_from_the_stack_with_no_layer": -0.749}, "r2SCAN": {"vacuum_step_hafnia_less_silica_eV": -0.137, "slab_gap_eV": 3.892, "highest_filled_state_shares": {"Si": 0.0, "O": 0.95, "Hf": 0.05, "Y": 0.0, "Rb": 0.0}, "lowest_empty_state_shares": {"Si": 0.11, "O": 0.61, "Hf": 0.04, "Y": 0.22, "Rb": 0.03}, "threshold_shift_V": -1.695, "largest_force_left_eV_per_angstrom": 0.507, "dopants": {"Rb": {"effective_coordination_number": 6.22, "oxygen_bond_angstrom": 3.018, "share_of_its_oxygens_on_Si": 0.82, "share_of_its_oxygens_on_Hf": 0.27}, "Y": {"effective_coordination_number": 5.27, "oxygen_bond_angstrom": 2.253, "share_of_its_oxygens_on_Si": 0.67, "share_of_its_oxygens_on_Hf": 0.38}}, "Si_O_Si_bridges": 40, "oxygens_on_one_Si": 16, "O_O_bonds": 0}, "structure_from_the_learned_potentials": {"cell_angstrom": [10.5, 10.5, 29.0], "elements": "Si O O O O Si O Si O O O O O O O O Si O O O O Si Si O Si Si Si Si O O O O O O O O O Si O O O Si Si O O O Si O Si Si Si Si O O Si O O O O O O O Si Si O O Si Si O Si O O Hf O O O Hf O O Hf O Hf Hf Hf O O O Hf Hf Hf O O O O O O O O O O O Hf O Hf Hf O O O Hf Hf O Hf O Hf O O O O O Hf Hf O O O O O Hf O O O O Hf Hf O Hf O O O O O O O Hf Hf Y Y Y Y O O Y O O O O O O Rb Rb Y O O", "tags": "111110011001101000000000011101110111111111001001100110110110101100000001212111111121211212121212122122221121111111212222212221112212211122221222111111111111111111", "positions_angstrom": [[1.453, 9.439, 11.247], [5.466, 1.628, 12.282], [3.996, 10.332, 14.389], [1.841, 7.877, 11.039], [4.387, 0.355, 10.292], [8.188, 0.898, 6.675], [1.486, 5.811, 5.026], [4.625, 1.927, 10.86], [5.172, 5.756, 13.532], [5.612, 6.841, 7.023], [10.018, 4.666, 8.286], [8.116, 3.352, 10.074], [2.525, 2.876, 16.576], [2.063, 1.444, 7.646], [8.81, 9.031, 10.148], [3.98, 1.221, 5.698], [5.26, 0.381, 6.268], [0.76, 6.857, 7.342], [5.217, 0.581, 7.869], [10.128, 4.132, 5.779], [8.543, 2.496, 7.002], [6.962, 6.324, 7.822], [1.515, 7.2, 5.936], [6.756, 0.891, 5.863], [4.861, 9.972, 8.977], [2.108, 6.254, 11.069], [9.357, 2.265, 10.41], [2.486, 0.128, 13.904], [9.312, 0.175, 5.701], [1.357, 5.506, 12.283], [6.245, 4.931, 11.434], [3.688, 5.827, 11.217], [3.102, 7.544, 6.149], [10.492, 9.642, 11.955], [3.226, 2.597, 11.12], [2.525, 9.965, 12.372], [6.264, 9.397, 9.593], [8.305, 3.046, 15.243], [1.546, 10.317, 9.87], [10.288, 1.653, 9.154], [6.509, 5.315, 9.017], [6.096, 1.991, 13.795], [1.259, 4.335, 5.74], [4.125, 8.691, 8.284], [1.572, 5.698, 9.625], [7.865, 5.227, 6.956], [2.407, 1.551, 6.016], [7.884, 9.395, 12.619], [5.192, 6.695, 14.892], [0.943, 5.465, 8.163], [9.067, 4.085, 7.035], [7.736, 9.153, 8.962], [2.037, 1.708, 13.832], [0.387, 9.993, 7.566], [8.933, 9.906, 11.51], [8.621, 4.627, 15.474], [1.448, 0.438, 5.32], [8.653, 0.963, 11.117], [5.576, 2.854, 9.912], [7.754, 7.709, 8.254], [10.326, 2.996, 11.439], [8.077, 10.421, 8.02], [6.637, 4.086, 10.082], [5.145, 6.095, 11.925], [0.643, 8.482, 5.383], [5.111, 9.277, 5.944], [0.287, 9.986, 5.942], [4.492, 8.036, 6.827], [2.027, 2.975, 5.282], [0.948, 0.635, 8.567], [1.867, 4.512, 7.243], [5.467, 7.642, 11.717], [8.392, 9.732, 22.435], [8.723, 6.248, 20.373], [4.512, 9.725, 23.921], [5.926, 9.498, 19.745], [10.114, 1.017, 19.834], [9.687, 2.252, 15.043], [8.775, 0.943, 18.342], [2.064, 6.324, 18.783], [0.675, 6.299, 20.175], [4.799, 7.821, 19.907], [0.558, 0.97, 23.532], [2.192, 9.667, 18.691], [7.277, 0.983, 22.152], [1.429, 10.04, 14.991], [0.667, 9.75, 20.013], [5.809, 0.978, 23.546], [8.057, 6.056, 16.769], [3.15, 6.216, 22.441], [3.386, 9.796, 20.331], [1.703, 9.718, 23.96], [5.864, 6.223, 19.581], [4.512, 6.22, 23.923], [3.378, 6.218, 20.365], [1.704, 6.215, 23.96], [8.483, 7.935, 18.254], [6.957, 6.232, 23.974], [1.707, 2.717, 23.959], [5.78, 8.152, 14.455], [4.562, 4.476, 21.958], [0.56, 7.969, 23.536], [4.558, 0.973, 21.96], [0.559, 4.468, 23.535], [2.064, 2.989, 18.556], [3.722, 0.478, 18.038], [4.515, 2.728, 23.915], [6.212, 1.02, 18.307], [7.381, 2.744, 18.513], [9.879, 7.93, 19.8], [8.528, 4.56, 18.224], [4.8, 0.943, 19.782], [5.768, 3.915, 17.935], [9.864, 4.591, 19.812], [9.805, 0.982, 21.948], [3.415, 2.617, 20.073], [9.809, 7.977, 21.953], [4.562, 7.968, 21.963], [9.762, 9.732, 23.906], [5.808, 4.478, 23.548], [8.395, 6.232, 22.441], [7.404, 2.404, 16.419], [7.28, 7.98, 22.155], [6.958, 2.729, 23.968], [6.954, 9.729, 23.965], [8.674, 9.697, 20.304], [4.908, 4.47, 19.753], [6.804, 9.576, 16.671], [2.031, 0.968, 22.144], [9.763, 6.226, 23.914], [8.64, 2.786, 20.239], [8.393, 2.732, 22.437], [3.148, 9.719, 22.442], [3.455, 7.963, 18.41], [7.533, 9.789, 18.534], [6.22, 6.022, 16.007], [9.806, 4.48, 21.952], [2.035, 7.967, 22.151], [7.28, 4.485, 22.157], [2.031, 4.468, 22.146], [0.864, 4.67, 18.262], [9.765, 2.728, 23.908], [5.811, 7.975, 23.55], [3.148, 2.72, 22.437], [4.362, 4.243, 16.297], [5.404, 9.556, 12.672], [0.945, 1.5, 15.869], [7.801, 9.074, 14.863], [3.772, 6.323, 15.576], [8.839, 7.335, 15.504], [5.275, 0.623, 16.267], [3.39, 4.695, 18.332], [6.519, 0.484, 14.288], [1.112, 1.021, 18.145], [0.932, 7.973, 18.206], [5.968, 2.726, 20.12], [5.018, 2.545, 14.884], [1.179, 7.256, 15.021], [8.824, 5.404, 12.704], [1.684, 3.29, 12.331], [0.611, 2.8, 19.976], [7.413, 2.947, 13.809]]}, "structure_after_r2SCAN": {"cell_angstrom": [10.5, 10.5, 29.0], "elements": "Si O O O O Si O Si O O O O O O O O Si O O O O Si Si O Si Si Si Si O O O O O O O O O Si O O O Si Si O O O Si O Si Si Si Si O O Si O O O O O O O Si Si O O Si Si O Si O O Hf O O O Hf O O Hf O Hf Hf Hf O O O Hf Hf Hf O O O O O O O O O O O Hf O Hf Hf O O O Hf Hf O Hf O Hf O O O O O Hf Hf O O O O O Hf O O O O Hf Hf O Hf O O O O O O O Hf Hf Y Y Y Y O O Y O O O O O O Rb Rb Y O O", "tags": "111110011001101000000000011101110111111111001001100110110110101100000001212111111121211212121212122122221121111111212222212221112212211122221222111111111111111111", "positions_angstrom": [[1.518, 9.416, 11.206], [5.676, 1.696, 12.075], [4.288, 10.377, 14.106], [1.84, 7.86, 10.929], [4.383, 0.357, 10.282], [8.188, 0.898, 6.675], [1.486, 5.811, 5.026], [4.593, 1.976, 10.827], [5.204, 5.8, 13.475], [5.612, 6.841, 7.023], [10.018, 4.666, 8.286], [8.025, 3.262, 9.915], [2.919, 2.952, 16.142], [2.063, 1.444, 7.646], [8.963, 9.061, 9.994], [3.98, 1.221, 5.698], [5.26, 0.381, 6.268], [0.76, 6.857, 7.342], [5.217, 0.581, 7.869], [10.128, 4.132, 5.779], [8.543, 2.496, 7.002], [6.962, 6.324, 7.822], [1.515, 7.2, 5.936], [6.756, 0.891, 5.863], [4.861, 9.972, 8.977], [2.154, 6.244, 11.026], [9.332, 2.29, 10.298], [2.733, 0.124, 13.798], [9.312, 0.175, 5.701], [1.407, 5.54, 12.256], [6.221, 4.815, 11.4], [3.734, 5.872, 11.153], [3.102, 7.544, 6.149], [10.559, 9.64, 11.918], [3.211, 2.616, 11.207], [2.596, 9.838, 12.34], [6.294, 9.425, 9.607], [8.883, 3.317, 14.63], [1.578, 10.342, 9.858], [10.254, 1.633, 9.064], [6.503, 5.332, 9.014], [6.52, 2.014, 13.489], [1.259, 4.335, 5.74], [4.125, 8.691, 8.284], [1.597, 5.674, 9.602], [7.865, 5.227, 6.956], [2.407, 1.551, 6.016], [7.96, 9.259, 12.347], [5.335, 6.865, 14.763], [0.943, 5.465, 8.163], [9.067, 4.085, 7.035], [7.76, 9.153, 8.941], [2.278, 1.667, 13.655], [0.387, 9.993, 7.566], [9.044, 9.906, 11.371], [8.769, 4.909, 14.918], [1.448, 0.438, 5.32], [8.731, 0.969, 11.075], [5.445, 2.886, 9.757], [7.754, 7.709, 8.254], [10.306, 3.148, 11.191], [8.077, 10.421, 8.02], [6.571, 4.033, 10.004], [5.204, 6.061, 11.848], [0.643, 8.482, 5.383], [5.111, 9.277, 5.944], [0.287, 9.986, 5.942], [4.492, 8.036, 6.827], [2.027, 2.975, 5.282], [0.948, 0.635, 8.567], [1.867, 4.512, 7.243], [5.653, 7.556, 11.538], [8.946, 9.834, 21.939], [9.287, 6.338, 19.871], [5.066, 9.827, 23.425], [6.456, 9.652, 19.326], [10.645, 1.113, 19.367], [10.44, 2.961, 14.23], [9.357, 0.963, 17.818], [2.648, 6.423, 18.249], [1.252, 6.396, 19.649], [5.339, 7.943, 19.412], [1.112, 1.072, 23.036], [2.692, 9.772, 18.228], [7.831, 1.085, 21.656], [1.774, 10.142, 15.017], [1.2, 9.832, 19.555], [6.363, 1.08, 23.049], [8.361, 6.179, 16.446], [3.704, 6.318, 21.945], [3.919, 9.896, 19.844], [2.257, 9.82, 23.463], [6.423, 6.353, 19.013], [5.066, 6.321, 23.426], [3.949, 6.344, 19.847], [2.258, 6.317, 23.464], [8.971, 8.037, 17.813], [7.511, 6.333, 23.477], [2.261, 2.818, 23.462], [5.91, 8.26, 14.184], [5.116, 4.577, 21.461], [1.114, 8.07, 23.04], [5.112, 1.075, 21.464], [1.113, 4.57, 23.039], [2.618, 3.056, 18.168], [4.19, 0.68, 17.645], [5.069, 2.829, 23.418], [6.76, 1.143, 17.774], [7.985, 2.827, 17.95], [10.433, 8.019, 19.31], [9.097, 4.676, 17.719], [5.372, 1.073, 19.33], [6.371, 3.992, 17.379], [10.442, 4.699, 19.321], [10.359, 1.084, 21.452], [3.99, 2.723, 19.661], [10.363, 8.078, 21.456], [5.116, 8.069, 21.467], [10.316, 9.833, 23.41], [6.363, 4.58, 23.051], [8.949, 6.333, 21.945], [8.433, 2.455, 15.916], [7.834, 8.081, 21.659], [7.512, 2.831, 23.471], [7.509, 9.831, 23.468], [9.214, 9.808, 19.822], [5.51, 4.574, 19.265], [7.066, 9.513, 16.366], [2.585, 1.07, 21.648], [10.317, 6.328, 23.418], [9.196, 2.856, 19.692], [8.947, 2.834, 21.94], [3.702, 9.821, 21.946], [4.0, 8.121, 17.926], [8.045, 9.889, 18.097], [6.482, 6.259, 15.765], [10.361, 4.582, 21.455], [2.59, 8.068, 21.655], [7.834, 4.587, 21.66], [2.586, 4.569, 21.65], [1.433, 4.74, 17.789], [10.319, 2.83, 23.412], [6.365, 8.077, 23.054], [3.702, 2.821, 21.941], [4.789, 4.302, 15.87], [5.622, 9.556, 12.377], [1.182, 1.713, 15.605], [8.013, 9.045, 14.566], [3.962, 6.489, 15.527], [9.176, 7.435, 15.181], [5.56, 0.567, 15.902], [3.958, 4.721, 17.906], [6.897, 0.497, 13.953], [1.611, 1.153, 17.772], [1.457, 8.066, 17.728], [6.547, 2.84, 19.607], [5.564, 2.567, 14.676], [1.408, 7.327, 14.736], [8.935, 5.805, 12.211], [1.494, 3.299, 12.407], [1.171, 2.914, 19.566], [7.861, 2.933, 13.341]]}, "run_times": ["melt and quench of 2 cells with the learned potential PET-MAD, 64 runs (162 atoms): 2,376 to 4,956 s each on 4 vCPUs (AMD EPYC, Intel Xeon).", "r²SCAN relaxation, 126 runs (162 atoms): 130 to 880 s each on 16 vCPUs (AMD EPYC, Intel Xeon).", "HSE06 single point, 4 runs (162 atoms): 788 to 1,684 s each on 16 vCPUs (Intel Xeon)."]}